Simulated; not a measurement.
{"formula": "Bi(BF4)3", "space_group": "P6_3/m", "property": "doping limits", "method": {"name": "r²SCAN supercells of the charged native defects, at one k-point, corrected for their size, and set against HSE06's band edges", "program": "VASP 6.6.1, with our DFT code for the band edges and the permittivity, and pydefect 0.10.1 for the correction", "known_error": "Where two crystals' limits differed by 0.75 eV or more, the one with the lower value had reached the higher measured carrier density in 26 of 26 p-type pairs, mostly against three oxides, and 36 of 47 n-type ones, and in wide gaps the limits can be too hopeful by 0.7 eV or more."}, "notes": ["The limits are from vacancies of Bi, B and F; the vacancy of a whole BF₄ ion; interstitial Bi, B and F; the antisites F on B, F on Bi, B on F and Bi on F. Net charges are in brackets, with any spin. With its electrons paired, each is taken at its usual charges, or, if it has none, at growing charges of both signs, up to one that is too great for it, and beyond 4 only as far as its ions' full charges lead. Unpaired electrons are tried where one of those states has a level for them. A listed state needn't be the defect's stable one anywhere in the gap, and at a high charge may include carriers that the host traps beside it. No molecular ion was calculated as an interstitial. The supercell has 96 atoms, and its images lie 10.6 Å apart. There, at one mean-value k-point, away from Γ, VASP relaxed 107 defect structures with PBEsol, and then, with r²SCAN, each defect's best at each charge that it held. A relaxation stops, often at its first step in the second functional, once it is predicted to gain under 4 meV more in the first or 8 meV in the second, and that gain is counted. One that runs out of steps may have up to 50 meV left. The size correction (after Kumagai and Oba) uses a static permittivity of 7.1 to 12.9 by axis.", "A limit is the Fermi level at which the first of these native defects costs nothing, and says nothing of whether a dopant dissolves or is shallow. The growth may be as rich in F as the element is at 0 K, and isn't limited by the hot gas.", "The remaining notes are on the crystal's structure and ground state.", "Without spin–orbit coupling, the gap in r²SCAN of a compound of Pb, Bi or Po can be far wider than the real one, as it is in PbTe and Bi₂Te₃.", "With spin–orbit coupling a gap in r²SCAN is usually too narrow, so it needn't be nearer the real one than the gap without."], "caution": "Some of these results are doubtful; see the notes after them.", "structure": {"cell": {"a": 8.947, "c": 5.754}, "sites": [["Bi", "2c", "1/3", "2/3", 0.25], ["B", "6h", 0.3836, 0.0923, 0.25], ["F", "6h", 0.0245, 0.4738, 0.25], ["F", "6h", 0.2123, 0.0115, 0.25], ["F", "12i", 0.2018, 0.7456, 0.5515]], "relaxed_in": "r²SCAN", "starting_structure": "a guess, made by putting other elements into another crystal's structure, and relaxing or resizing it with learned potentials"}, "values": {"host_band_gap_eV": 7.96, "p_type_limit_above_valence_band_eV": 1.03, "n_type_limit_below_conduction_band_eV": null, "growth_for_these_limits": "the best for each doping", "are_only_lower_bounds": true}, "ground_state": {"method": "r²SCAN", "program": "our DFT code", "energy_above_hull_meV_per_atom": 0, "magnetic_order": "none"}, "notes_on_the_results": {"notes": ["Aligned by the mean electrostatic potential, HSE06's valence-band top lies 0.99 eV below r²SCAN's, and its conduction-band bottom 0.28 eV above r²SCAN's, whose gap is 6.68 eV with the supercell's settings. These values leave out spin–orbit coupling, which narrows the ground state's gap by 1.62 eV. The chemical potentials are bounded by the crystal's competing phases, calculated in our DFT code with r²SCAN at 0 K. Any lower form of its own formula is ignored.", "p-type limit: 1.03 eV, counted from the valence-band top into the gap. With the Fermi level there, interstitial Bi (3+) costs nothing. This is in the growth that favours p-type doping most, with chemical potentials, counted from the elements at 0 K, of −9.98 eV for Bi, −10.99 eV for B and −0.33 eV for F, in equilibrium with solid BF₃ from the Materials Project and solid BiF₅ from the Materials Project.", "In that growth, with the Fermi level at the valence-band top, the formation energies, in the order in which the donors would pin it, are −3.10 eV for interstitial Bi (3+), −0.79 eV for the F vacancy (+), −0.78 eV for the BF₄ vacancy (+), 0.24 eV for interstitial F (+), 1.84 eV for F on B (4+), 1.19 eV for F on B (2+), 2.92 eV for F on B (+, spin 1/2), 7.43 eV for B on F (2+) and 13.05 eV for B on F (+, spin 1/2). Where a defect costs more at a greater charge, by these energies it never takes that charge with the Fermi level in the gap. For interstitial B (3+), B on F (4+), B on F (3+), Bi on F (2+) and Bi on F (4+) there is only a rough estimate from PBEsol, by which each would pin the Fermi level later. Interstitial Bi (3+) has 6 F at 2.29 Å.", "n-type limit: not settled, since a calculation gave no energy for interstitial F (−), which might pin first. The structures that did settle put it at 1.47 eV or more, counted from the conduction-band bottom into the gap. With the Fermi level at that value, the Bi vacancy (3−) costs nothing. This is with chemical potentials, counted from the elements at 0 K, of 0.00 eV for Bi, −1.01 eV for B and −3.66 eV for F, in equilibrium with elemental Bi and solid BF₃ from the Materials Project.", "In that growth, with the Fermi level at the conduction-band bottom, the formation energies, in the order in which the acceptors would pin it, are −4.40 eV for the Bi vacancy (3−), −3.80 eV for the B vacancy (3−), −4.92 eV for F on B (4−), −1.40 eV for the F vacancy (2−, spin 1/2), −2.44 eV for B on F (4−), −1.15 eV for Bi on F (2−), −0.56 eV for the F vacancy (−), −0.59 eV for B on F (3−, spin 1/2), 0.11 eV for F on B (3−, spin 1/2), 0.26 eV for F on Bi (3−, spin 1/2), 1.14 eV for the B vacancy (2−, spin 1/2), 1.27 eV for the Bi vacancy (2−, spin 1/2), 2.58 eV for B on F (2−, spin 1), 1.30 eV for Bi on F (−, spin 1/2), 4.43 eV for F on B (2−), 4.89 eV for F on Bi (2−), 3.29 eV for B on F (−, spin 1/2), 10.16 eV for F on B (−, spin 1/2) and 10.93 eV for F on Bi (−, spin 1/2). For a lower form of B on F (2−, spin 1), B on F (5−), Bi on F (4−) and Bi on F (3−) there is only a rough estimate from PBEsol, by which each would pin the Fermi level later. Around the Bi vacancy (3−), its 9 nearest F (at first 2.39 to 2.42 Å away) move about 0.2 Å outwards.", "HSE06 often falls short in a gap this wide. DD-RSH-CAM, a hybrid whose exact exchange follows the crystal's screening in r²SCAN, puts the band edges 11.7 eV apart, by our DFT code and without spin–orbit coupling. With its edges in place of HSE06's, the same defects would give a p-type limit of 3.70 eV. That can't be trusted across so large a difference, but the limits from HSE06 are probably too hopeful.", "The F vacancy (2+), the BF₄ vacancy (2+), interstitial Bi (5+), interstitial Bi (4+), F on B (3+), F on Bi (2+) and F on Bi (+) are left out, since each doesn't hold that charge here, and takes electrons from the valence band or from distant atoms. F on B (5−) is left out, since it doesn't hold that charge here, and gives electrons to the conduction band or to distant atoms. Interstitial Bi (2+) and F on Bi (4−) are left out, since each gave no energy, so a limit may in truth lie deeper in the gap. Whether a defect holds a charge was tested only in PBEsol or r²SCAN, so a state that is left out might be held with the Fermi level between r²SCAN's band edge and HSE06's. One of the runs for each of F on B (2+), F on B (4+), B on F (2+), B on F (4+), Bi on F (4+), B on F (4−) and Bi on F (4−) gave no usable energy, so a cheaper form may have been missed. A hole or an electron in a wide orbital that is made of a band's own states is taken to move with that band's edge from r²SCAN to HSE06. The formation energies above include that change, which is 1.97 eV for F on B (4+) and 0.99 eV for F on B (+, spin 1/2).", "A self-trapped hole in the perfect crystal, which isn't counted here, costs nothing with the Fermi level 2.18 eV above the valence-band top, so by this method it pins the Fermi level there first."]}, "run_times": {"this_property": ["Our DFT code, HSE06 single point with band energies (32 atoms, 36 k-points, bands at 1 k-point): 1.9 min on 16 vCPUs (AMD EPYC).", "Our DFT code, r²SCAN single point with band energies (32 atoms, 80 k-points, bands at 4 k-points): 8 s on 16 vCPUs (AMD EPYC).", "Our DFT code, r²SCAN DFPT Γ-point phonons, permittivity and Born charges with their ground state (32 atoms, 36 k-points, further k-points of its own for the field's response): 67 s on 16 vCPUs (AMD EPYC).", "pydefect, finite-size charge corrections, 122 runs: 2 to 5 s each on 4 vCPUs, summing to 5.2 min.", "Our DFT code, r²SCAN DFPT permittivity and Born charges with their ground state (32 atoms, 36 k-points, further k-points of its own for the field's response): 17 s on 16 vCPUs (AMD EPYC).", "Our DFT code, RPA@r²SCAN dielectric matrix at one q-point with its ground state (32 atoms, 2 k-points, 1,664 empty bands, 150 eV screening cutoff): 66 s on 16 vCPUs (Intel Xeon).", "Our DFT code, DD-RSH-CAM single point (32 atoms, 36 k-points): 2.0 min on 16 vCPUs (AMD EPYC).", "Our DFT code, DD-RSH-CAM's screened stand-in single point with band energies (32 atoms, 36 k-points, bands at 1 k-point): 3.4 min on 16 vCPUs (Intel Xeon).", "Its runs, timed or not, include those on the perfect crystal, and any on an element, but not those behind its hull of competing phases."]}}